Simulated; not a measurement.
{"formula": "Rb(H2SeO3)(HSeO3)", "space_group": "P2_12_12_1", "property": "spin–orbit splittings at the band edges", "method": {"name": "r²SCAN with spin–orbit coupling", "program": "dft", "known_error": "In our tests on 11 semiconductors with no atom heavier than tellurium, r²SCAN's split-off energies were typically 5% under the measured ones (in Carrier and Wei, arXiv:cond-mat/0403409), while its gaps are usually too narrow, and its spin splittings have had only one test against measurement (Sakano et al., arXiv:1205.3005)."}, "notes": ["The bands, and so the gap, were made self-consistent with spin–orbit coupling, with no atom moved.", "Coordinates of k are in the reciprocal axes of the conventional cell.", "The remaining notes are on the crystal's structure and ground state.", "The gap in r²SCAN is typically 20 to 30% too narrow, by our tests."], "caution": "The crystal's structure or ground state is in some doubt; see the notes after the results.", "values": {"r²SCAN_gap_without_the_coupling_eV": 4.62, "r²SCAN_gap_with_the_coupling_eV": 4.62, "valence_top_at": "zone-boundary point k = (0, 0.5, 0)", "conduction_bottom_at": "near k = (0.08, 0, 0)", "valence_spin_splitting_meV": 0, "conduction_spin_splitting_meV": 7, "conduction_spin_splitting_coefficient_α_eV_Å": 0.06}, "measured": ["Measured: optical gap 4.84 eV (single crystal, 293 K, optical absorption edge)."], "structure": {"cell": {"a": 5.941, "b": 6.268, "c": 17.84}, "sites": [["Rb", "4a", 0.016, 0.0224, 0.3341], ["H", "4a", 0.0269, 0.2485, 0.7174], ["H", "4a", 0.1502, 0.0416, 0.1375], ["H", "4a", 0.2275, 0.7041, 0.5158], ["Se", "4a", 0.0215, 0.9171, 0.9945], ["Se", "4a", 0.0378, 0.4476, 0.8557], ["O", "4a", 0.0276, 0.4461, 0.4129], ["O", "4a", 0.055, 0.72, 0.8311], ["O", "4a", 0.1742, 0.3234, 0.7879], ["O", "4a", 0.2053, 0.5654, 0.5444], ["O", "4a", 0.2389, 0.9025, 0.6773], ["O", "4a", 0.2437, 0.0721, 0.9769]], "relaxed_in": "r²SCAN", "starting_structure": "a measured one from the Crystallography Open Database"}, "ground_state": {"method": "r²SCAN", "program": "dft", "energy_above_hull_meV_per_atom": 0, "magnetic_order": "none"}, "notes_on_the_results": {"notes": ["Without the coupling, neither edge is a threefold level that lies clear of the other bands, so no split-off energy is given.", "Spins at the valence edge: the band's two branches lie within 1 meV of each other. At the zone-boundary point k = (0, 0.5, 0) the level is fourfold, or nearly, so no one linear coefficient describes it.", "Spins at the conduction edge: the band's two branches lie 7.0 meV apart. The edge lies 0.088 Å⁻¹ from Γ, where time reversal makes them meet, and 1.1 meV lower than the band there. Near Γ they part by 2αk, with a linear coefficient α of 0.06 eV Å along [1 0 0], under 0.05 along [0 1 0], and next to nothing at right angles to both. The spins point towards the point or away from it, in a radial pattern, one way where k lies along [0 1 0] and the other way where it lies across that. Their component along any one axis makes up at most 77% of their squared length, with each direction of k weighted by its splitting squared. Rashba's pattern makes up 0% of the spins' squared length, with the same weights.", "The remaining notes are on the crystal's structure and ground state.", "Learned potentials relaxed some other structures of this formula and put them higher, and DFT didn't calculate them, so one may still be lower."]}, "run_times": {"this_property": ["r²SCAN+SOC single point with band energies (48 atoms, 18 k-points, with a search for the band edges over many further k-points): 3.9 min on 16 vCPUs (AMD EPYC)."]}}